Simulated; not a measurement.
{"formula": "Cs6I3Cl2F", "space_group": "C2/m", "property": "relaxed structure and formation energy", "method": {"name": "r²SCAN+rVV10", "program": "dft"}, "notes": ["A learned potential took the relaxation's first steps, and DFT finished it. No distortion of lower symmetry was looked for, except any that an order of spins or orbitals brings, so the crystal may be unstable against one.", "The values with spin–orbit coupling rest on a further run, with no atom moved. All the others leave it out.", "The hull is built from a list of measured and predicted phases of these elements, in the same method. Most of those were relaxed by a learned potential and then loosely by DFT, which in a few left the potential's cell as it was.", "A label such as Cs1 counts that element's sites, in the structure's order.", "The formation energy is relative to bcc Cs, solid I₂, Cl₂ molecules and F₂ molecules.", "Our list of phases has no other structure of this formula, so none was compared.", "The gap of a halide in r²SCAN+rVV10 is typically 25 to 35% too narrow, by our tests.", "With spin–orbit coupling a gap in r²SCAN+rVV10 is usually too narrow, so it needn't be nearer the real one than the gap without."], "structure": {"cell": {"a": 8.669, "b": 14.942, "c": 8.748, "beta": 109.24}, "sites": [["Cs", "4i", 0.2643, 0, 0.7143], ["Cs", "8j", 0.2186, 0.3473, 0.7005], ["I", "2a", 0, 0, 0], ["I", "4g", 0, 0.3206, 0], ["Cl", "4h", 0, 0.1638, 0.5], ["F", "2d", 0, 0.5, 0.5]], "relaxed_in": "r²SCAN+rVV10", "before_relaxation": {"source": "a calculated one from the Alexandria database", "space_group": "C2/m", "cell": {"a": 8.868, "b": 15.291, "c": 9.063, "beta": 109.11}, "sites": [["Cs", "4i", 0.259, 0, 0.7174], ["Cs", "8j", 0.2245, 0.3447, 0.709], ["I", "2a", 0, 0, 0], ["I", "4g", 0, 0.3253, 0], ["Cl", "4h", 0, 0.1651, 0.5], ["F", "2d", 0, 0.5, 0.5]]}}, "values": {"formation_energy_eV_per_atom": -2.097, "energy_above_hull_meV_per_atom": 71, "cohesive_energy_eV_per_atom": 3.14, "band_gap_eV": 4.33, "gap_is_direct": true, "least_direct_gap_eV": 4.33, "density_g_per_cm3": 3.94, "volume_Å3_per_atom": 44.58, "magnetic_order": "none", "formation_energy_with_spin_orbit_eV_per_atom": -2.091, "band_gap_with_spin_orbit_eV": 4.04, "least_direct_gap_with_spin_orbit_eV": 4.04, "dimensions_of_bonding": 3, "is_polar": false, "nearest_neighbours_Å": {"Cs–F": 3.11, "Cs–Cl": 3.45, "Cs–I": 3.72}, "neighbours": {"Cs1": "1 F at 3.20 Å, 2 Cl at 3.45 Å and 3 I (2 at 3.77 and 1 at 3.91 Å) [CsFCl₂I₃ octahedron, angles 83 to 97°]", "Cs2": "1 F at 3.11 Å, 2 Cl at 3.45 and 3.46 Å and 3 I (1 at 3.72, 1 at 3.73 and 1 at 3.86 Å) [CsFCl₂I₃ octahedron, angles 78 to 99°]", "I1": "6 Cs (4 at 3.72 and 2 at 3.91 Å)", "I2": "6 Cs (2 at 3.73, 2 at 3.77 and 2 at 3.86 Å)", "Cl": "6 Cs (4 at 3.45 and 2 at 3.46 Å)", "F": "6 Cs (4 at 3.11 and 2 at 3.20 Å)"}, "lowest_mixture_of_other_formulas": [{"formula": "CsI", "space_group": "Pm-3m", "share_of_atoms": 0.5, "formation_energy_eV_per_atom": -1.802, "structure_is_from": "the Materials Project"}, {"formula": "CsCl", "space_group": "Pm-3m", "share_of_atoms": 0.333, "formation_energy_eV_per_atom": -2.341, "structure_is_from": "the Materials Project"}, {"formula": "CsF", "space_group": "Fm-3m", "share_of_atoms": 0.167, "formation_energy_eV_per_atom": -2.919, "structure_is_from": "the Materials Project"}], "energy_above_that_mixture_meV_per_atom": 71}, "notes_on_the_results": {"notes": ["No moments survive from a start with parallel spins.", "The band gap is direct, at Γ."], "on_the_method": {"known_error": "On compounds with a large volume per atom in our tests, it missed measured formation enthalpies by 0.06 eV per atom and volumes by 1.7% on average. Its competing phases and elements may have used any of our builds. Put on one zero, their energies agreed within 0.13 meV per atom in nine of ten, but about one magnetic run in fifty ended in another state."}}, "run_times": {"relaxation_and_ground_state": ["The learned potential PET-MAD, first guess at the structure, which DFT may not use (12 atoms): 8 s on 4 vCPUs (AMD EPYC).", "r²SCAN+rVV10 single point (12 atoms, 3×3×3 k-mesh, spin-polarised): 12 s on 16 vCPUs (Intel Xeon).", "r²SCAN+rVV10 single point (12 atoms, 16 k-points): 18 s on 4 vCPUs (Intel Xeon).", "r²SCAN+rVV10 relaxation, 2 runs (12 atoms): 12 s (3×3×3 k-mesh, 6 steps) and 16 s (84 k-points, 2 steps) on 16 vCPUs (Intel Xeon).", "r²SCAN+rVV10 single point with band energies (12 atoms, 3×3×3 k-mesh, bands at 51 k-points): 18 s on 16 vCPUs (Intel Xeon).", "r²SCAN+rVV10 single point with band energies (12 atoms, 3×3×3 k-mesh, bands at 5 k-points): 20 s on 4 vCPUs (Intel Xeon).", "r²SCAN+rVV10+SOC single point with band energies, 2 runs (12 atoms, 16 k-points): 14 s (bands at 9 k-points) and 34 s (with a search for the band edges over many further k-points) on 16 vCPUs (Intel Xeon).", "Together these used 31 vCPU-minutes."]}}